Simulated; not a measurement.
{"material": "amorphous Si₆₂Ca₂₃B₁₅ oxide", "nominal_atomic_percent": {"B": 5.57, "Ca": 8.53, "O": 62.89, "Si": 23.01}, "how_its_cells_were_made": "The learned potential PET-MAD-S 1.6 cooled 6 melts of about 100 atoms (starting temperature 4200 to 4500 K) at 110 to 120 K/ps, with its pressure corrected to DFT's, to 45% of their starting temperature, and then to 300 K in a few ps. VASP, in r²SCAN+rVV10 without spin, then relaxed each glass's atoms and volume at 0 K. Springs kept the hot anions from pairing. So fast a quench leaves more disorder than a real glass has, and the composition may really crystallise or unmix.", "caution": "Some of these results are doubtful; see the notes after them.", "cells": 6, "density": {"method": "The volume that VASP's r²SCAN+rVV10 gave after the learned potential's quench.", "known_error": "It was 4% from the measured density (root mean square) in 45 oxide glasses and dense films.", "g_per_cm3": 2.45}, "thermal_conductivity": {"method": "Calculated by the harmonic theory of Allen and Feldman, in r²SCAN+rVV10 without spin, by our plane-wave PAW DFT code. That relaxed each cell's atoms again at its volume, to 0.003 eV/Å, and found its force constants by perturbation theory, at 500 eV and Γ. They were interpolated to 4×4×4 wavevectors, with the long-ranged forces of the Born charges. A mode's diffusivity sums its couplings to the others by the heat flux, and we gave that sum's delta function a Gaussian's standard deviation of 1.4 to 1.5 meV, which is four spacings of the lower half of the modes. The modes have Bose–Einstein statistics, and the structure is frozen at every temperature. Anharmonicity, the long free paths of sound waves, any electrons' heat and a film's interfaces are left out.", "known_error": "It usually reads low, and it failed its check on films. For about 55 bulk oxide glasses at room temperature, it gave a median 0.8 of the measured value, and 0.65 to 1.1 for eight in ten. About a quarter of those were measured as diffusivities, which we multiplied by our own heat capacities. For 19 oxide and nitride films the median was 0.8 too, but that range was 0.5 to 1.6, and it predicted the changes between one laboratory's films no better than assuming none. In–Zn and In–Ga–Zn oxides read 0.45 to 0.75, and no oxide of Hf or Zr could be checked. Other temperatures are nearly unchecked, and the cold values can be much lower still, as Si₃N₄'s was at 100 K.", "numerical_tests": "In tests on three to fourteen oxide cells each, other k-points, a higher cutoff or HSE06 moved the value at 300 K by under 2%. Twice the atoms moved Al₂O₃'s by 2%, and SiO₂'s by −1 ± 8%. VASP's force constants, with our own sum, agreed within 3% in two cells.", "cautions": ["Some of these results are doubtful; see the notes after them."], "at_300_k_w_per_m_k": 0.786, "its_standard_error_over_the_cells": 0.02, "by_cell_at_300_k_w_per_m_k": {"1": 0.729, "2": 0.864, "3": 0.839, "4": 0.778, "5": 0.777, "6": 0.726}, "thermal_diffusivity_at_300_k_mm2_per_s": 0.428, "by_temperature_w_per_m_k": {"100 K": 0.418, "150 K": 0.564, "200 K": 0.663, "250 K": 0.733, "300 K": 0.786, "400 K": 0.857, "500 K": 0.903, "600 K": 0.932}, "notes_on_the_results": {"cautions": ["In cells 2 and 4, some interpolated modes away from Γ are imaginary, and are left out."]}}, "minimum_thermal_conductivity": {"method": "Cahill and Pohl's formula, for comparison, with the speeds of sound from Voigt's averages of VASP's r²SCAN+rVV10 elastic constants. For those a learned potential proposed how the ions follow a strain.", "known_error": "For about 75 oxides and nitrides, the value at 300 K was a median 1.0 times the measured one, and 0.7 to 1.6 for eight in ten. Such cells' Young's moduli average about a fifth under the measured ones, so the speeds are probably a tenth low.", "longitudinal_and_transverse_speeds_km_per_s": [5.52, 3.16], "at_300_k_w_per_m_k": 1.0, "at_high_temperature_w_per_m_k": 1.1}, "thermodynamics": {"method": "Our harmonic sums over the same r²SCAN+rVV10 modes of our DFT code, at constant volume.", "known_error": "They weren't checked against measurements. They leave out anharmonicity, expansion, the glass transition and the configurational entropy.", "heat_capacity_j_per_g_k": {"100 K": 0.29, "150 K": 0.441, "200 K": 0.564, "250 K": 0.665, "300 K": 0.749, "400 K": 0.876, "500 K": 0.963, "600 K": 1.02}, "vibrational_entropy_at_300_k_j_per_k_and_mole_of_atoms": 15.5, "zero_point_energy_mev_per_atom": 99.7}, "vibrations": {"method": "Our sums over the same harmonic r²SCAN+rVV10 modes and Allen–Feldman diffusivities of our DFT code, with the cells pooled. A participation ratio is 1 where all atoms share a mode's energy equally.", "known_error": "They weren't checked against measurements. In four cells of various glasses, VASP's wavenumbers agreed within about 5 cm⁻¹ (root mean square). So small a cell describes the lowest band poorly, and overstates a localised mode's participation ratio.", "columns": ["per cent of the modes", "their mean diffusivity in mm²/s", "per cent of the conductivity at 300 K", "their mean participation ratio at Γ", "per cent of the infrared intensity at Γ, by the Born charges of every cell"], "by_wavenumber_per_cm": {"0 to 100": [7.0, 0.799, 21.0, 0.39, 0.4], "100 to 200": [13.8, 0.582, 29.2, 0.4, 1.7], "200 to 300": [12.9, 0.452, 19.7, 0.41, 3.3], "300 to 400": [11.9, 0.344, 12.4, 0.45, 4.4], "400 to 500": [11.4, 0.303, 9.0, 0.41, 9.1], "500 to 600": [6.1, 0.199, 2.7, 0.31, 4.0], "600 to 700": [5.1, 0.189, 1.7, 0.26, 2.9], "700 to 800": [5.7, 0.207, 1.7, 0.26, 3.6], "800 to 900": [4.0, 0.099, 0.5, 0.16, 5.5], "900 to 1000": [5.3, 0.106, 0.5, 0.12, 16.2], "1000 to 1100": [7.5, 0.198, 0.9, 0.18, 24.0], "1100 to 1200": [5.3, 0.189, 0.5, 0.15, 10.2], "1200 to 1300": [1.4, 0.122, 0.1, 0.05, 4.2], "1300 to 1400": [1.2, 0.134, 0.0, 0.04, 5.7], "1400 to 1500": [1.0, 0.116, 0.0, 0.03, 3.7], "1500 to 1600": [0.3, 0.033, 0.0, 0.02, 1.0], "1900 to 2000": [0.1, 0.021, 0.0, 0.02, 0.2]}}, "dielectric_response": {"method": "Perturbation theory in r²SCAN+rVV10 by our DFT code, on a shifted 2×2×2 mesh, with the ions' part from the harmonic modes at Γ. One soft mode can dominate that part in a cell, so these are medians over every cell.", "known_error": "These weren't themselves checked against measurements. In 356 oxide cells both constants were a median 2% above those of a method in VASP, whose static constant erred by about 25% against measured oxides. That one was 1.6 to 1.8 times too high for five of nine films with much La or Zr, and only 0.4 to 0.6 of the four highest measured constants, those of Nb₂O₅, SrTa₂O₆, LaLuO₃ and a bismuth borate.", "electronic_dielectric_constant": 2.39, "static_dielectric_constant": 6.36, "mean_born_charges_e": {"B": 2.17, "Ca": 2.34, "O": -1.66, "Si": 3.17}}, "notes_on_the_results": {"caution": ["In these cells, as last relaxed in r²SCAN+rVV10 by our DFT code, boron has only two neighbours within 2 Å at 1 of 34 sites. The learned potential's fast quench often leaves such atoms, which a real glass needn't have. In r²SCAN+rVV10, cells with them typically have a harmonic mode at 1,800 to 2,100 cm⁻¹, which cells without them lack."]}, "run_times": ["r²SCAN+rVV10 relaxation, perturbation theory with a field and Allen–Feldman sums in our DFT code, 6 runs (97 to 102 atoms): 412 to 592 s each on 16 vCPUs (AMD EPYC)."]}